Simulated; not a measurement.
{"series": "added O, on bare Rh(100)", "what_changes": "the coverage", "about": "These values are gathered from the members' own records, and the series may have further members that aren't given here. A pair of members is compared in the methods that have both. The methods disagree on it if two put it in opposite orders, each by more than any stated margin, and it's otherwise too close to tell if one is within that margin. Signs are counted likewise. A percentage is null where the mean size is within the margin. Agreement between methods doesn't show that they're right.", "quantities": [{"quantity": "the mean energy of 1/2 O₂(g) → O(surface), in eV", "methods_and_checks": ["r²SCAN+rVV10, on the lowest structures that a search on learned potentials and DFT's relaxations found. A mean or a change counts from the starting surface. RPBE and rev-vdW-DF2 are single points on the r²SCAN+rVV10 structures and lattice, and of those only rev-vdW-DF2 has dispersion. The cell keeps the untreated lattice, so a modified layer can be strained. Energies have no zero-point, thermal or spin–orbit terms, and none is a barrier. Against measurements, r²SCAN+rVV10 overbound atoms on metals by a mean 12% of their bonds (28% for halogens), where RPBE erred by 5%, and its shifts of levels were off by 38%. Both missed our marks."], "members": [{"member": "0.9 per nm², or 1/16 for each (1×1) cell of the unreconstructed face", "note": "The added atoms lie on the surface, and break none of its back bonds. Its own record lists a doubt.", "r²SCAN+rVV10": -2.33, "RPBE": -1.69, "rev-vdW-DF2": -2.19}, {"member": "3.5 per nm², or 1/4 for each (1×1) cell of the unreconstructed face", "note": "The added atoms lie on the surface, and break none of its back bonds. Its own record lists a doubt.", "r²SCAN+rVV10": -2.33, "RPBE": -1.7, "rev-vdW-DF2": -2.2}, {"member": "7.0 per nm², or 1/2 for each (1×1) cell of the unreconstructed face", "note": "The added atoms lie on the surface, and break none of its back bonds. Its own record lists a doubt.", "r²SCAN+rVV10": -2.16, "RPBE": -1.59, "rev-vdW-DF2": -2.06}, {"member": "10.5 per nm², or 3/4 for each (1×1) cell of the unreconstructed face", "note": "Back bonds broken in the cell: 16. Added atoms that lie beneath a neighbour: 0. Atoms other than H, N, O, S and halogens that lie over 1.2 Å from the starting places that they best match: 8 Rh (up to 1.4 Å). With so many moved, another matching of the atoms could give far fewer broken and new bonds. New bonds among the surface's own atoms: 8 Rh–Rh. Its own record lists a doubt.", "r²SCAN+rVV10": -1.95, "RPBE": -1.33, "rev-vdW-DF2": -1.82}, {"member": "13.9 per nm², or 1 for each (1×1) cell of the unreconstructed face", "note": "Back bonds broken in the cell: 16. Added atoms that lie beneath a neighbour: 0. Atoms other than H, N, O, S and halogens that lie over 1.2 Å from the starting places that they best match: 8 Rh (up to 1.4 Å). With so many moved, another matching of the atoms could give far fewer broken and new bonds. New bonds among the surface's own atoms: 8 Rh–Rh. Its own record lists a doubt.", "r²SCAN+rVV10": -1.79, "RPBE": -1.18, "rev-vdW-DF2": -1.67}, {"member": "20.9 per nm², or 3/2 for each (1×1) cell of the unreconstructed face", "note": "Back bonds broken in the cell: 56. Added atoms that lie beneath a neighbour: 12. Atoms other than H, N, O, S and halogens that lie over 1.2 Å from the starting places that they best match: 12 Rh (up to 1.8 Å). With so many moved, another matching of the atoms could give far fewer broken and new bonds. New bonds among the surface's own atoms: 12 Rh–Rh. Its own record lists a doubt.", "r²SCAN+rVV10": -1.59, "RPBE": -0.89, "rev-vdW-DF2": -1.43}, {"member": "27.9 per nm², or 2 for each (1×1) cell of the unreconstructed face", "note": "Back bonds broken in the cell: 68. Added atoms that lie beneath a neighbour: 16. Atoms other than H, N, O, S and halogens that lie over 1.2 Å from the starting places that they best match: 20 Rh (up to 2.0 Å). With so many moved, another matching of the atoms could give far fewer broken and new bonds. New bonds among the surface's own atoms: 20 Rh–Rh. The added atoms have parted a group of 16 of its own atoms from the rest, so which atom came from where is unsure. Its own record lists a doubt.", "r²SCAN+rVV10": -1.59, "RPBE": -0.89, "rev-vdW-DF2": -1.43}], "agreement": {"margin": 0.03, "all methods": {"on_each_member's_sign": {"agree": 7, "disagree": 0}, "on_each_pair's_order": {"agree": 19, "disagree": 0, "too_close_to_tell": 2}}, "RPBE against r²SCAN+rVV10": {"on_each_member's_sign": {"agree": 7, "disagree": 0}, "on_each_pair's_order": {"agree": 19, "disagree": 0, "too_close_to_tell": 2}, "mean_difference": 0.639, "mean_absolute_difference_as_percent_of_the_mean_size": 32.5, "mean_absolute_difference_in_changes_between_members_as_percent_of_their_mean_size": 14.5}, "rev-vdW-DF2 against r²SCAN+rVV10": {"on_each_member's_sign": {"agree": 7, "disagree": 0}, "on_each_pair's_order": {"agree": 19, "disagree": 0, "too_close_to_tell": 2}, "mean_difference": 0.134, "mean_absolute_difference_as_percent_of_the_mean_size": 6.8, "mean_absolute_difference_in_changes_between_members_as_percent_of_their_mean_size": 6.6}}}, {"quantity": "the change of the work function, in eV", "methods_and_checks": [{"for": ["0.9 per nm², or 1/16 for each (1×1) cell of the unreconstructed face", "3.5 per nm², or 1/4 for each (1×1) cell of the unreconstructed face", "7.0 per nm², or 1/2 for each (1×1) cell of the unreconstructed face"], "about": "r²SCAN+rVV10, on the lowest structures that a search on learned potentials and DFT's relaxations found. A mean or a change counts from the starting surface. RPBE and rev-vdW-DF2 are single points on the r²SCAN+rVV10 structures and lattice, and of those only rev-vdW-DF2 has dispersion. The cell keeps the untreated lattice, so a modified layer can be strained. Energies have no zero-point, thermal or spin–orbit terms, and none is a barrier. Against measurements, r²SCAN+rVV10 overbound atoms on metals by a mean 12% of their bonds (28% for halogens), where RPBE erred by 5%, and its shifts of levels were off by 38%. Both missed our marks."}, {"for": ["10.5 per nm², or 3/4 for each (1×1) cell of the unreconstructed face", "13.9 per nm², or 1 for each (1×1) cell of the unreconstructed face", "20.9 per nm², or 3/2 for each (1×1) cell of the unreconstructed face", "27.9 per nm², or 2 for each (1×1) cell of the unreconstructed face"], "about": "r²SCAN+rVV10, on the lowest structures that a search on learned potentials and DFT's relaxations found. A mean or a change counts from the starting surface. RPBE and rev-vdW-DF2 are single points on the r²SCAN+rVV10 structures and lattice, and of those only rev-vdW-DF2 has dispersion. The cell keeps the untreated lattice, so a modified layer can be strained. Energies have no zero-point, thermal or spin–orbit terms, and none is a barrier. Against measurements, r²SCAN+rVV10 overbound atoms on metals by a mean 12% of their bonds (28% for halogens), where RPBE erred by 5%, and its shifts of levels were off by 38%. Both missed our marks. A rebuilt layer's shift of levels depends on the structure that its search ended in, which all the methods share. In 76 such layers a second search moved it by a mean 22% (0.24 eV) in r²SCAN+rVV10, and by up to 2 eV, with a change of sign. It moved 78 plain overlayers' shifts by a mean 4%, and seven of those by 0.05 to 0.5 eV."}], "members": [{"member": "0.9 per nm², or 1/16 for each (1×1) cell of the unreconstructed face", "note": "Its own record lists a doubt.", "r²SCAN+rVV10": 0.08, "RPBE": 0.06, "rev-vdW-DF2": 0.07}, {"member": "3.5 per nm², or 1/4 for each (1×1) cell of the unreconstructed face", "note": "Its own record lists a doubt.", "r²SCAN+rVV10": 0.32, "RPBE": 0.28, "rev-vdW-DF2": 0.28}, {"member": "7.0 per nm², or 1/2 for each (1×1) cell of the unreconstructed face", "note": "Its own record lists a doubt.", "r²SCAN+rVV10": 0.57, "RPBE": 0.5, "rev-vdW-DF2": 0.48}, {"member": "10.5 per nm², or 3/4 for each (1×1) cell of the unreconstructed face", "note": "Its own record lists a doubt.", "r²SCAN+rVV10": 1.05, "RPBE": 0.93, "rev-vdW-DF2": 0.91}, {"member": "13.9 per nm², or 1 for each (1×1) cell of the unreconstructed face", "note": "Its own record lists a doubt.", "r²SCAN+rVV10": 1.51, "RPBE": 1.32, "rev-vdW-DF2": 1.29}, {"member": "20.9 per nm², or 3/2 for each (1×1) cell of the unreconstructed face", "note": "Its own record lists a doubt.", "r²SCAN+rVV10": 1.62, "RPBE": 1.42, "rev-vdW-DF2": 1.38}, {"member": "27.9 per nm², or 2 for each (1×1) cell of the unreconstructed face", "note": "Its own record lists a doubt.", "r²SCAN+rVV10": 2.09, "RPBE": 1.81, "rev-vdW-DF2": 1.77}], "agreement": {"margin": 0.03, "all methods": {"on_each_member's_sign": {"agree": 7, "disagree": 0}, "on_each_pair's_order": {"agree": 21, "disagree": 0}}, "RPBE against r²SCAN+rVV10": {"on_each_member's_sign": {"agree": 7, "disagree": 0}, "on_each_pair's_order": {"agree": 21, "disagree": 0}, "mean_difference": -0.131, "mean_absolute_difference_as_percent_of_the_mean_size": 12.7, "mean_absolute_difference_in_changes_between_members_as_percent_of_their_mean_size": 12.7}, "rev-vdW-DF2 against r²SCAN+rVV10": {"on_each_member's_sign": {"agree": 7, "disagree": 0}, "on_each_pair's_order": {"agree": 21, "disagree": 0}, "mean_difference": -0.151, "mean_absolute_difference_as_percent_of_the_mean_size": 14.6, "mean_absolute_difference_in_changes_between_members_as_percent_of_their_mean_size": 15.3}}}, {"quantity": "the energy to take off Rh(g), in eV", "methods_and_checks": ["r²SCAN+rVV10. Each value is one local removal from the lowest structure that a search found, with ligands from within 5 Å. What stays behind was only relaxed, so a value is an upper bound, and can jump by several eV between members with the atom that was within reach and how well its hole heals. All the methods share those structures, so their agreement doesn't make such a jump a trend in etching. None has been checked against a measurement. RPBE and rev-vdW-DF2 are single points on the r²SCAN+rVV10 structures and lattice, and of those only rev-vdW-DF2 has dispersion. The cell keeps the untreated lattice, so a modified layer can be strained. Energies have no zero-point, thermal or spin–orbit terms, and none is a barrier."], "members": [{"member": "0.9 per nm², or 1/16 for each (1×1) cell of the unreconstructed face", "note": "Bonds cut: 8 Rh–Rh and 1 Rh–O. Its own record lists a doubt.", "r²SCAN+rVV10": 6.27, "RPBE": 5.2, "rev-vdW-DF2": 6.55}, {"member": "3.5 per nm², or 1/4 for each (1×1) cell of the unreconstructed face", "note": "Bonds cut: 8 Rh–Rh and 1 Rh–O. Its own record lists a doubt.", "r²SCAN+rVV10": 6.26, "RPBE": 5.19, "rev-vdW-DF2": 6.54}, {"member": "7.0 per nm², or 1/2 for each (1×1) cell of the unreconstructed face", "note": "Bonds cut: 8 Rh–Rh and 1 Rh–O. Its own record lists a doubt.", "r²SCAN+rVV10": 6.5, "RPBE": 5.63, "rev-vdW-DF2": 6.82}, {"member": "10.5 per nm², or 3/4 for each (1×1) cell of the unreconstructed face", "note": "Bonds cut: 6 Rh–Rh and 2 Rh–O. Its own record lists a doubt.", "r²SCAN+rVV10": 7.43, "RPBE": 6.04, "rev-vdW-DF2": 7.47}, {"member": "13.9 per nm², or 1 for each (1×1) cell of the unreconstructed face", "note": "Bonds cut: 6 Rh–Rh and 3 Rh–O. Its own record lists a doubt.", "r²SCAN+rVV10": 8.04, "RPBE": 6.56, "rev-vdW-DF2": 8.03}, {"member": "20.9 per nm², or 3/2 for each (1×1) cell of the unreconstructed face", "note": "Bonds cut: 4 Rh–Rh and 4 Rh–O. Its own record lists a doubt.", "r²SCAN+rVV10": 6.62, "RPBE": 5.16, "rev-vdW-DF2": 6.56}, {"member": "27.9 per nm², or 2 for each (1×1) cell of the unreconstructed face", "note": "Bonds cut: 6 Rh–Rh and 6 Rh–O. Its own record lists a doubt.", "r²SCAN+rVV10": 7.27, "RPBE": 5.51, "rev-vdW-DF2": 7.19}], "agreement": {"margin": 0.03, "all methods": {"on_each_member's_sign": {"agree": 7, "disagree": 0}, "on_each_pair's_order": {"agree": 16, "disagree": 3, "too_close_to_tell": 2}}, "RPBE against r²SCAN+rVV10": {"on_each_member's_sign": {"agree": 7, "disagree": 0}, "on_each_pair's_order": {"agree": 16, "disagree": 3, "too_close_to_tell": 2}, "mean_difference": -1.3, "mean_absolute_difference_as_percent_of_the_mean_size": 18.8, "mean_absolute_difference_in_changes_between_members_as_percent_of_their_mean_size": 46.0}, "rev-vdW-DF2 against r²SCAN+rVV10": {"on_each_member's_sign": {"agree": 7, "disagree": 0}, "on_each_pair's_order": {"agree": 17, "disagree": 1, "too_close_to_tell": 3}, "mean_difference": 0.11, "mean_absolute_difference_as_percent_of_the_mean_size": 2.2, "mean_absolute_difference_in_changes_between_members_as_percent_of_their_mean_size": 25.7}}}, {"quantity": "the energy to take off RhO₂(g), in eV", "methods_and_checks": ["r²SCAN+rVV10. Each value is one local removal from the lowest structure that a search found, with ligands from within 5 Å. What stays behind was only relaxed, so a value is an upper bound, and can jump by several eV between members with the atom that was within reach and how well its hole heals. All the methods share those structures, so their agreement doesn't make such a jump a trend in etching. None has been checked against a measurement. RPBE and rev-vdW-DF2 are single points on the r²SCAN+rVV10 structures and lattice, and of those only rev-vdW-DF2 has dispersion. The cell keeps the untreated lattice, so a modified layer can be strained. Energies have no zero-point, thermal or spin–orbit terms, and none is a barrier."], "members": [{"member": "3.5 per nm², or 1/4 for each (1×1) cell of the unreconstructed face", "note": "Bonds cut: 8 Rh–Rh and 7 Rh–O. It had 1 of its 2 ligands, and took 1 from other atoms. Its own record lists a doubt.", "r²SCAN+rVV10": 7.49, "RPBE": 5.01, "rev-vdW-DF2": 6.73}, {"member": "7.0 per nm², or 1/2 for each (1×1) cell of the unreconstructed face", "note": "Bonds cut: 8 Rh–Rh and 4 Rh–O. It had 2 of its 2 ligands already. Its own record lists a doubt.", "r²SCAN+rVV10": 6.9, "RPBE": 4.6, "rev-vdW-DF2": 6.25}, {"member": "10.5 per nm², or 3/4 for each (1×1) cell of the unreconstructed face", "note": "Bonds cut: 6 Rh–Rh and 4 Rh–O. It had 2 of its 2 ligands already. Its own record lists a doubt.", "r²SCAN+rVV10": 6.47, "RPBE": 3.85, "rev-vdW-DF2": 5.64}, {"member": "13.9 per nm², or 1 for each (1×1) cell of the unreconstructed face", "note": "Bonds cut: 5 Rh–O and 6 Rh–Rh. It had 2 of its 2 ligands already. Its own record lists a doubt.", "r²SCAN+rVV10": 5.15, "RPBE": 2.7, "rev-vdW-DF2": 4.39}, {"member": "20.9 per nm², or 3/2 for each (1×1) cell of the unreconstructed face", "note": "Bonds cut: 6 Rh–Rh and 8 Rh–O. It had 2 of its 2 ligands already. Its own record lists a doubt.", "r²SCAN+rVV10": 6.99, "RPBE": 4.1, "rev-vdW-DF2": 5.9}, {"member": "27.9 per nm², or 2 for each (1×1) cell of the unreconstructed face", "note": "Bonds cut: 6 Rh–Rh and 8 Rh–O. It had 2 of its 2 ligands already. Its own record lists a doubt.", "r²SCAN+rVV10": 7.39, "RPBE": 3.81, "rev-vdW-DF2": 5.98}], "agreement": {"margin": 0.03, "all methods": {"on_each_member's_sign": {"agree": 6, "disagree": 0}, "on_each_pair's_order": {"agree": 11, "disagree": 4}}, "RPBE against r²SCAN+rVV10": {"on_each_member's_sign": {"agree": 6, "disagree": 0}, "on_each_pair's_order": {"agree": 11, "disagree": 4}, "mean_difference": -2.72, "mean_absolute_difference_as_percent_of_the_mean_size": 40.4, "mean_absolute_difference_in_changes_between_members_as_percent_of_their_mean_size": 54.0}, "rev-vdW-DF2 against r²SCAN+rVV10": {"on_each_member's_sign": {"agree": 6, "disagree": 0}, "on_each_pair's_order": {"agree": 13, "disagree": 2}, "mean_difference": -0.917, "mean_absolute_difference_as_percent_of_the_mean_size": 13.6, "mean_absolute_difference_in_changes_between_members_as_percent_of_their_mean_size": 33.4}}}]}